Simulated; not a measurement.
{"formula": "Y2MgTe4", "space_group": "Fd-3m", "property": "lattice thermal conductivity", "of": {"temperature_K": 600}, "method": {"name": "the phonons' Boltzmann equation with three-phonon, four-phonon and isotope scattering, and wave-like tunnelling between branches, on forces from r²SCAN+rVV10", "program": "The DFT code, phono3py 4.13 and FourPhonon 1.3, with our own scripts for the force constants", "known_error": "In our tests near 300 K, some in PBEsol, crystals that were too anharmonic for this method or had imaginary modes came out at 0.3 to 4 times the measured value."}, "notes": ["The crystal is taken as perfectly ordered, and any mixing of its elements on one kind of site, as in a solid solution, would usually lower the conductivity, and greatly if their masses differ widely.", "Wavevectors q are in the reciprocal axes of the conventional cell.", "The values leave out spin–orbit coupling.", "The remaining notes are on the crystal's structure and ground state.", "Without spin–orbit coupling, a narrow gap in r²SCAN+rVV10 of a compound of Sb, Te, Hg or Tl can be too wide as well as too narrow.", "With spin–orbit coupling a gap in r²SCAN+rVV10 is usually too narrow, so it needn't be nearer the real one than the gap without."], "caution": "Some of these results are doubtful; see the notes after them.", "values": {"conductivity_W_per_m_K": null}, "structure": {"origin_choice": 2, "cell": {"a": 12.484}, "sites": [["Y", "16c", 0, 0, 0], ["Mg", "8b", 0.375, 0.375, 0.375], ["Te", "32e", 0.246, 0.246, 0.246]], "relaxed_in": "r²SCAN+rVV10", "starting_structure": "a calculated one, made by putting other elements into a structure from the Materials Project or the Crystallography Open Database and relaxing it with the learned potential PET-OMat"}, "ground_state": {"method": "r²SCAN+rVV10", "program": "dft", "energy_above_hull_meV_per_atom": 12, "magnetic_order": "none"}, "notes_on_the_results": {"notes": ["The conductivity isn't settled, since in displacements as large as thermal motion's at 600 K the cubic forces are 30.4% of the harmonic ones, and we trust force constants of the lattice at rest only up to 30%. Its phonons' widths are on average 3.0% of their frequencies. The fitted force constants give no imaginary phonon.", "The solution itself came to 1.54 W/(m K), as a mean over directions. That and the figures below may be far off, and count as no values. In our tests, crystals that were too anharmonic mostly came out at 0.4 to 0.9 times their measured conductivities, but CuI at 4 times. The force constants were fitted to the forces in 44 randomly displaced supercells, with Born charges found by perturbation theory with r²SCAN.", "The heat capacity is 1.18 MJ/(m³ K). In displacements as large as classical thermal motion's, the cubic forces are 30% of the harmonic ones. The strongest bonds set that figure, which says little of a loosely held atom. Over all the modes, most of which carry little heat, the phonons' widths are on average 3.0% of their frequencies, and would be 1.7% without four-phonon scattering. Four-phonon collisions make 22% of the scattering of those that carry the heat.", "Half of the heat is carried by phonons below 25 cm⁻¹, and nine tenths below 76, in a spectrum that reaches 255 and whose widest gap runs from 200 to 226. Half is carried by free paths of over 46 nm, in modes that hold 0.69% of the heat capacity. Half is carried by phonons that are faster than 1.6 km/s, and half by those that live longer than 23 ps. These medians follow whichever modes still carry the heat, so more scattering can raise them.", "By frequency, in steps of 20 cm⁻¹ from zero, the shares of the heat are 36, 36, 10, 9, 2, 1 and 2%, with 5% above 140. By branch, counted from the lowest at each wavevector, the first 6 carry 23, 30, 18, 2, 1 and 5%, and the other 36 together 21%.", "These are the 8 modes with the largest shares of the heat on this mesh of 729 wavevectors, each with its number of equivalent wavevectors, its frequency, speed and lifetime, and their joint share: branch 3 at q = (1/9, 1/9, 1/9), ×8, 19 cm⁻¹, 3.7 km/s, 52 ps, 8.6%; branch 1 at q = (1/9, 1/9, 1/9), ×8, 8 cm⁻¹, 1.6 km/s, 160 ps, 4.5%; branch 2 at q = (1/9, 1/9, 1/9), ×8, 8 cm⁻¹, 1.6 km/s, 160 ps, 4.5%; branch 3 at q = (2/9, 0, 0), ×6, 20 cm⁻¹, 3.2 km/s, 49 ps, 4.4%; branch 3 at q = (2/9, 2/9, 0), ×12, 30 cm⁻¹, 3.2 km/s, 26 ps, 3.8%; branch 1 at q = (2/9, 0, 0), ×6, 11 cm⁻¹, 1.9 km/s, 120 ps, 3.6%; branch 2 at q = (2/9, 0, 0), ×6, 11 cm⁻¹, 1.9 km/s, 120 ps, 3.6%; branch 1 at q = (1/3, 1/9, 1/9), ×24, 17 cm⁻¹, 1.8 km/s, 32 ps, 2.8%. The modes nearest Γ also stand for the longer waves that the mesh misses, so their shares, and those of the lowest frequencies, depend on the mesh. The four-phonon rates are sampled at random, so the lifetime and share of a mode that is scattered mostly that way can be far off.", "It would be 34% higher without four-phonon scattering, the same with one isotope of each element, and the same by relaxation times, which treat every collision as resisting the flow. Tunnelling between modes gives 9% of it, or 0.15 W/(m K), which is left out of the shares of the heat above. Our own correction for the longest sound waves, which phono3py's mesh samples poorly, gives 13% of the conductivity. In grains of 100 nm, whose walls scatter every phonon, it is 1.03 W/(m K), or 67% as much. That includes 0.14 W/(m K) of tunnelling, which was calculated again with the walls' scattering added to the modes' widths. Of the heat in those grains, tunnelling aside, half is carried below 33 cm⁻¹ and nine tenths below 106, and the lowest three branches carry 58%. Tunnelling isn't calculated again for the mean values without four-phonon scattering and with one isotope of each element, but is held at 0.15 W/(m K).", "By the fitted force constants, the lowest optical mode at Γ is 39 cm⁻¹, with 68% of its kinetic energy on Te and 32% on Y; and the lowest mode of the waves that double the cell, at L, is 27 cm⁻¹, moving the atoms mostly across the wavevector, with 72% of its kinetic energy on Te and 26% on Y. Under 40 cm⁻¹ the fit can be off by tens of cm⁻¹, and can hide a weak instability. A mode can be low because its atoms are heavy, so these shares needn't show which atom is held most loosely.", "A separate calculation of its harmonic spectrum, by frozen waves, found no imaginary mode at its own wavevectors."]}, "run_times": {"this_property": ["Drawing of randomly displaced supercells: 1 s on 4 vCPUs (AMD EPYC).", "r²SCAN+rVV10 single point, 48 runs: from 10 s (42 atoms, 4 k-points) to 44 s (70 atoms, 9 k-points) on 16 vCPUs (AMD EPYC), summing to 17 min.", "r²SCAN DFPT permittivity and Born charges with their ground state (14 atoms, 4×4×4 k-mesh, further k-points of its own for the field's response): 71 s on 4 vCPUs (Intel Xeon 6975P-C).", "phono3py and FourPhonon, phonon Boltzmann transport with three-phonon scattering and randomly sampled four-phonon processes, after a fit of force constants to given forces (14 atoms, 729 three-phonon q-points): 87 s on 16 vCPUs (AMD EPYC).", "Together these used 5.0 vCPU-hours."]}}